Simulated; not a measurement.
{"formula": "TiCu2Au3", "space_group": "P4/mmm", "property": "Bader charges", "method": {"name": "r²SCAN, with Bader's analysis of the density", "program": "our DFT code", "known_error": "In our tests on over 100 crystals, our DFT code's and VASP's mean charges of an element differed by 0.01 e in the median, and by about 0.3 e at most, in perchlorates, where our DFT code's match a calculation with all the electrons."}, "notes": ["Sites are numbered by element in the order of the structure's list, and are given only where an element's atoms differ by 0.05 e or more.", "A Bader charge is not an oxidation state: in a salt it's usually smaller, and in an alloy it also counts how the atoms share the space.", "Our own script averages the atoms' charges, and gives any maximum of the density on a bond between two like atoms of a non-metal or metalloid to those atoms.", "Electrons between the atoms, as in an electride, count as an atom's unless the density has a maximum there.", "The values leave out spin–orbit coupling.", "The remaining notes are on the crystal's structure and ground state.", "r²SCAN can give a metal moments that are too large, or that the real one lacks, and can choose the wrong order."], "caution": "The crystal's structure or ground state is in some doubt; see the notes after the results.", "values": {"mean_charges_e": {"Ti": 1.47, "Cu": 0.34, "Au": -0.72}, "charges_of_unlike_sites_e": {"Au1": -0.4, "Au2": -0.88}, "mean_basin_volumes_Å3": {"Ti": 10.5, "Cu": 11.0, "Au": 19.8}}, "structure": {"cell": {"a": 3.055, "c": 9.851}, "sites": [["Ti", "1a", 0, 0, 0], ["Cu", "2g", 0, 0, 0.344], ["Au", "1d", 0.5, 0.5, 0.5], ["Au", "2h", 0.5, 0.5, 0.1826]], "relaxed_in": "r²SCAN", "starting_structure": "a calculated one from the Alexandria database"}, "ground_state": {"method": "r²SCAN", "program": "our DFT code", "energy_above_hull_meV_per_atom": 64, "magnetic_order": "ferromagnetic", "kind_of_order_is_decided_in_this_method": false}, "notes_on_the_results": {"notes": ["The remaining notes are on the crystal's structure and ground state.", "The magnetic order is undecided, since the lowest states are too close to rank with confidence."]}, "run_times": {"this_property": ["Our DFT code, r²SCAN single point with Bader charges (6 atoms, 1,024 k-points, spin-polarised): 39 s on 4 vCPUs (AMD EPYC)."]}}